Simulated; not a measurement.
{"formula": "Rb3Nd2TmTe6", "space_group": "C2/m", "property": "band gap", "method": {"name": "HSE06, without phonons or spin–orbit coupling", "program": "our DFT code", "known_error": "In our tests on six semiconductors with 4f electrons in the core, HSE06's gap was narrower than the measured one, mostly an edge of absorption, by 0.35 eV on average and by up to 0.6."}, "notes": ["Spin–orbit coupling, which is left out, may narrow this gap.", "In our tests on 257 tellurides, it took 0.2 eV off the gap in the median, and up to 0.6.", "HSE06's band edges were sought on its k-mesh, at points where the ground state's bands lie at or near their edges, and where its own levels pointed to a narrower gap. So a place that symmetry doesn't fix is usually taken from those bands, and is only rough.", "Real 4f levels can lie within the gap, and absorb light below it.", "The gap with spin–orbit coupling isn't calculated, since our PAW files with 4f electrons in the core are only scalar-relativistic.", "Coordinates of k are in the reciprocal axes of the conventional cell.", "The remaining notes are on the crystal's structure and ground state.", "Nd and Tm are calculated as trivalent, with their 4f electrons held in the core, so those moments and levels are left out. Their PAW files are pslibrary's, regenerated with an added f projector that was set by agreement with VASP.", "Tm's empty 4f level may really lie below the conduction band, and narrow the gap."], "values": {"band_gap_eV": 1.92, "gap_type": "indirect", "valence_top_at": "Γ", "conduction_bottom_at": "zone-boundary point k = (0, 1, 0)", "least_direct_gap_eV": 2.51, "least_direct_gap_at": "near k = (0, 0.89, 0)", "band_gap_with_spin_orbit_eV": null}, "structure": {"cell": {"a": 7.882, "b": 13.652, "c": 8.841, "beta": 107.3}, "sites": [["Rb", "2a", 0, 0, 0], ["Rb", "4g", 0, 0.3298, 0], ["Nd", "4h", 0, 0.1662, 0.5], ["Tm", "2d", 0, 0.5, 0.5], ["Te", "4i", 0.2461, 0, 0.706], ["Te", "8j", 0.2294, 0.3386, 0.7044]], "relaxed_in": "r²SCAN+rVV10", "starting_structure": "a calculated one from the Alexandria database"}, "ground_state": {"method": "r²SCAN+rVV10", "program": "our DFT code", "energy_above_hull_meV_per_atom": 3, "band_gap_eV": 1.56, "magnetic_order_without_4f_moments": "none"}, "run_times": {"this_property": ["Our DFT code, HSE06 single point with band energies (12 atoms, 3×3×3 k-mesh, bands at 8 k-points): 5.8 min on 16 vCPUs (Intel Xeon)."]}}